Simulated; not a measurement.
{"fragment": "CH2CHCH", "formula": "C3H4", "covered_by": "Al(CH3)*, 4 in the cell, or 4.0 a nm²", "face": "RhAl(110)", "about": "Part of a network of reactions for the thermal atomic layer deposition of RhAl on itself. The slab was cut from the crystal at rev-vdW-DF2's lattice (a = 2.990 Å), and is 6.4 Å thick, with its lowest 50% of atoms held and Al and Rh outermost. In rev-vdW-DF2 it had the lowest surface energy of 8 endings of 5 low-index faces that aren't polar, each in its smallest cell, at chemical potentials midway between those of the film's equilibria with its two neighbouring solids. In rev-vdW-DF2's tests of this slab with Cl, CO and an adatom, a finer k-mesh than the energies' moved an energy of adsorption by up to 0.04 eV (2.3%), a wider cell (where the site was the same) by 0.009 eV (0.5%), and more held layers by 0.06 eV (3.7%), where the percentages are of those energies' mean size.", "method": "Plane-wave PAW DFT in our DFT code. rev-vdW-DF2 made the structures and vibrations, from starts that learned potentials proposed, and r²SCAN+rVV10, optB88-vdW and RPBE are single points on those structures. optB88-vdW is close kin to rev-vdW-DF2, so their agreement shows little. RPBE has no dispersion, so it binds large fragments too weakly, to the slab and to each other. A star marks what is adsorbed. Energies are electronic, with no zero-point energy unless they say so. PET-MAD ran with D3 dispersion. The slab is Al32Rh32, with its lowest 32 atoms held, in a cell of 1.01 nm² by 25 Å, with a dipole correction. Its k-mesh is 2×2 shifted for structures and 3×3 for energies, which are extrapolated from a Gaussian smearing of 0.2 eV. Each energy had a search for lower electronic states. rev-vdW-DF2's also tested for a magnet, and the other methods have spin only where it found one. In a bond or a structure the slab's atoms are marked (s) and the layer's (l), and z is from the slab's highest atom under the layer alone. Atoms count as bonded within 1.22 times the sum of their covalent radii plus 0.1 Å, and hollows of different stacking aren't told apart. Wavenumbers are with the slab held still, so by the reduced mass the stretch of a bond to one of its atoms is too low, by up to about half where that atom is much the lighter. The layer is held still too, so the stretch of a heavy atom's bond to one of its light atoms can be several times too low. The layer's copies are spectators, and whatever the equation names is added to them. Every structure has that same count, which stay whole on the slab but are arranged anew, and its energy is taken against the layer alone, as its own search arranged it, which needn't be the lowest way. What is added can squeeze the spectators into the rest of a small cell, which can cost more than on a wide face at this coverage. Only a metal atom that is added, bare or in a complex, may bond to spectators, and not if one of its ligands is their like. Any other bond to one counts as another species, and so as another step. Whether such a layer would form, or last at a process's temperature, isn't tested here.", "the_layer_alone_in_rev-vdW-DF2": {"copies_by_their_bonds": {"Al to 2 Al and 2 Rh": 4}}, "known_errors": ["Against 9 binding energies of H, O and small molecules on Ru, Rh and Ir, derived from measurements, the mean absolute error was 0.33 eV (29% of the mean size) in rev-vdW-DF2, 0.49 (43%) in r²SCAN+rVV10, 0.33 (29%) in optB88-vdW and 0.29 (25%) in RPBE. In rev-vdW-DF2, all of them were too strong. RPBE's error is mostly that of NH₃ and two alkanes, which it binds too weakly or not at all. In rev-vdW-DF2, 7 differences between them of over 0.2 eV (0.61 on average) were 25% off, and 100% had the right sign. So rev-vdW-DF2 missed our pass mark (0.2 eV and 25%, with differences under 50% off and 85% right in sign). Trends between faces are barely tested. No measured case had a halogen, a precursor or a large ligand, or was on Mo or a compound.", "That check is of clean faces. Among spectators only two values were checked, water's binding among O on Ru and CO's barrier to burning among O on Rh (with 0.44 of a layer, against the measured 0.5), and the mean absolute error was 0.18 eV (20% of the mean size) in rev-vdW-DF2, 0.33 (37%) in r²SCAN+rVV10, 0.18 (21%) in optB88-vdW and 0.27 (30%) in RPBE. These are too few for a pass.", "A lower arrangement may exist. A fragment that is no step's reactant has seldom had such a start.", "Of 161 random states and tops on covered faces, a search twice as long from another seed found one lower by over 0.1 eV for 29 (18%), by 1.12 eV at most, and only a higher one for 25. It found one for 1 of the 2 that had none.", "In 14 random cases with no spin in the narrower cells, VASP's r²SCAN+rVV10 gave the saddles' heights over their two ends within 0.008 eV of this program's on average (1.0% of their mean size), and 0.04 eV at worst."], "search": "The learned potential PET-MAD relaxed 72 starts, and then 32 changes to the lowest. Some were set aside, as it bonded to a spectator (17 starts); a spectator broke up (15 starts); it broke up (2 starts). Another learned potential relaxed the lowest again. DFT relaxed 5 of the proposed structures.", "reaction": "3 CH4(g) → CH2CHCH* + 4 H2(g)", "its_energy_eV": {"covered": {"rev-vdW-DF2": 3.34, "r²SCAN+rVV10": 3.64, "optB88-vdW": 3.32, "RPBE": 4.59, "range": "1.27 eV, 34% of their mean size (0.32 eV without RPBE)", "signs": "agree"}, "clean": {"rev-vdW-DF2": 3.22, "r²SCAN+rVV10": 3.45, "optB88-vdW": 3.27, "RPBE": 4.3}}, "rise_from_the_clean_face_eV": {"rev-vdW-DF2": 0.12, "r²SCAN+rVV10": 0.19, "optB88-vdW": 0.06, "RPBE": 0.29, "range": "0.23 eV, 139% of their mean size (0.13 eV without RPBE)", "signs": "agree"}, "in_rev-vdW-DF2": {"bonded": "C to 1 Al and 1 Rh; C to 1 Rh (×2)", "bonded_on_the_clean_face": "C to 1 Al and 1 Rh (×2); C to 1 Al", "bonds_to_the_slab_Å": {"C1–Al(s)": [2.0], "C1–Rh(s)": [2.24], "C3–Rh(s)": [2.4], "C5–Rh(s)": [2.19]}, "own_bonds_Å": {"C1–H2": 1.1, "C1–C3": 1.41, "C3–H4": 1.1, "C3–C5": 1.47, "C5–H6": 1.1, "C5–H7": 1.1}, "bader_charge_e": -0.98, "bader_charges_e": {"C1": -0.73, "H2": -0.02, "C3": -0.09, "H4": 0.01, "C5": -0.14, "H6": -0.03, "H7": 0.02}, "work_function_eV": {"the_layer_alone": 4.25, "with_it": 4.13}, "wavenumbers_cm-1": "114 152 252 348 430 441 534 645 774 855 944 970 1037 1142 1240 1376 1412 2931 2941 2963 3011", "to_the_nearest_spectators_Å": ["H2–Al(l) 2.96", "H6–Al(l) 3.17", "H7–Al(l) 3.95"], "structure_Å": "C1 0.00 0.00 1.68; H2 0.31 0.91 2.22; C3 0.72 -1.16 2.03; H4 1.62 -1.07 2.66; C5 0.10 -2.49 1.92; H6 0.72 -3.30 2.33; H7 -0.90 -2.54 2.38; Al(s) -1.43 -0.12 0.28; Rh(s) 1.28 -0.31 -0.14; Rh(s) -0.43 -2.66 -0.19; Al(l) -1.45 3.25 1.79; Al(l) 3.81 -3.85 1.88; Al(l) -4.60 -1.28 1.82"}, "run_times": ["a search for a fragment's layers with the learned potential PET-MAD (124 atoms): 4,062 s on 16 vCPUs (AMD EPYC).", "anneals by molecular dynamics, and relaxations with a learned potential, and not DFT (84 atoms): 36 s on one shared H100.", "relaxations with a learned potential, and not DFT, 2 runs (84 to 91 atoms): 1 s each on one shared H100.", "rev-vdW-DF2 relaxation of a slab in our DFT code, 10 runs (84 to 91 atoms): 103 to 257 s each on 16 vCPUs (AMD EPYC, Intel Xeon).", "rev-vdW-DF2 single point on a slab in our DFT code, with a search for lower electronic states, 4 runs (84 to 91 atoms): 19 to 257 s each on 16 vCPUs (AMD EPYC).", "a search for a fragment's poses with the learned potential PET-MAD (71 atoms): 294 s on 16 vCPUs (AMD EPYC).", "a search for a fragment's poses among spectators with the learned potential PET-MAD (91 atoms): 335 s on 16 vCPUs (AMD EPYC).", "r²SCAN+rVV10 single point on a slab in our DFT code, with a search for lower electronic states, 2 runs (84 to 91 atoms): 134 to 331 s each on 16 vCPUs (AMD EPYC, Intel Xeon).", "optB88-vdW single point on a slab in our DFT code, with a search for lower electronic states, 2 runs (84 to 91 atoms): 39 s each on 16 vCPUs (AMD EPYC).", "RPBE single point on a slab in our DFT code, with a search for lower electronic states, 2 runs (84 to 91 atoms): 28 to 50 s each on 16 vCPUs (AMD EPYC, Intel Xeon).", "rev-vdW-DF2 force constants of an adsorbate by finite differences in our DFT code, 2 runs (91 atoms): 242 to 345 s each on 16 vCPUs (AMD EPYC, Intel Xeon)."]}